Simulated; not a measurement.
{"formula": "CoCu2Al3", "space_group": "P4/mmm", "property": "electric field gradients and quadrupole couplings", "method": {"name": "r²SCAN", "program": "dft", "known_error": "In our tests on 74 crystals, none a known magnet or with a U, 83 quadrupole couplings lay typically 10% from the measured ones, but small ones can be far off, and in four salts with nearly degenerate d orbitals Fe's Mössbauer splittings were mostly 1.6 to 3 times too large."}, "notes": ["The gradients are for atoms at rest. Vzz is the tensor's principal value of largest size. A coupling is the size of eQVzz/h, for the isotope's tabulated quadrupole moment Q (Stone, IAEA, INDC(NDS)-0833, 2021). A site's number counts its element's sites in the structure's order.", "The gradients are those of the magnetic state, whose order, uneven filling of the orbitals or slight distortion can give a site a gradient or an asymmetry that the structure's symmetry forbids. Where it makes a site's atoms differ, the largest is given. An NQR line leaves out the hyperfine field of that order, which would split it.", "The remaining notes are on the crystal's structure and ground state.", "r²SCAN puts the magnetic metals Cr, Fe and Co too low in energy beside many of their compounds, so one that has been made can seem unstable, most of all where that element is among its competing phases.", "r²SCAN can give a metal moments that are too large, or that the real one lacks, and can choose the wrong order."], "caution": "Some of these results are doubtful; see the notes after them.", "values": {"sites": {"Co": {"Vzz_1e21_V_per_m2": 0.82, "asymmetry": 0.0, "isotope": "59Co", "quadrupole_coupling_size_MHz": 8.31, "highest_NQR_line_MHz": 1.78}, "Cu": {"Vzz_1e21_V_per_m2": -1.08, "asymmetry": 0.0, "Vzz_axis": "along c", "isotope": "63Cu", "quadrupole_coupling_size_MHz": 5.73, "highest_NQR_line_MHz": 2.87}, "Al1": {"Vzz_1e21_V_per_m2": -0.52, "asymmetry": 0.0, "isotope": "27Al", "quadrupole_coupling_size_MHz": 1.83, "highest_NQR_line_MHz": 0.548}, "Al2": {"Vzz_1e21_V_per_m2": 0.58, "asymmetry": 0.0, "isotope": "27Al", "quadrupole_coupling_size_MHz": 2.04, "highest_NQR_line_MHz": 0.613}}}, "structure": {"cell": {"a": 2.915, "c": 8.758}, "sites": [["Co", "1a", 0, 0, 0], ["Cu", "2g", 0, 0, 0.3277], ["Al", "1d", 0.5, 0.5, 0.5], ["Al", "2h", 0.5, 0.5, 0.1538]], "relaxed_in": "r²SCAN", "starting_structure": "a calculated one from the Alexandria database"}, "ground_state": {"method": "r²SCAN", "program": "dft", "energy_above_hull_meV_per_atom": 3, "magnetic_order": "ferromagnetic"}, "notes_on_the_results": {"notes": ["By Löwdin's projections, Cu's d orbitals hold 9.71 electrons, and dxy + dx²−y² − (dxz + dyz)/2 − dz² is 0.00, with z along the axis of Vzz. These counts move charge from anions to cations, so they compare only between sites with like neighbours, and to about 0.03 electron. A positive imbalance makes Vzz more positive, but uneven p orbitals, which aren't counted, often outweigh it.", "At Co, Al1 and Al2, a coarser mesh of k-points may change the gradient by up to a quarter, or by 0.04 × 10²¹ V/m² where it is small."]}, "run_times": {"this_property": ["r²SCAN single point with electric field gradients, 2 runs (6 atoms, spin-polarised): 26 s (2,420 k-points) and 42 s (5,292 k-points) on 16 vCPUs (AMD EPYC).", "r²SCAN single point (6 atoms, 1,152 k-points, spin-polarised): 46 s on 4 vCPUs (AMD EPYC).", "Together these used 21 vCPU-minutes."]}}